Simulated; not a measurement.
{"formula": "FeSc2VO6", "space_group": "P1", "property": "band gap and magnetic moments under pressure", "method": {"name": "r²SCAN+U (U = 2.5 eV on Fe and 1 eV on V), from cells of slightly less and more volume with the shape and atoms relaxed, at 0 K", "program": "dft", "known_error": "In our tests of r²SCAN on nine mostly stiff crystals without moments, the gap's dE/d ln V was on average 1.0 eV from the measured one and its dE/dP 7 meV per GPa, though a soft crystal's error per GPa can be many times that, and those tests say nothing of a magnet's slopes."}, "notes": ["The remaining notes are on the crystal's structure and ground state.", "In our tests on oxides, the gap in r²SCAN with a U missed measured ones by 0.5 eV on average, and was about as often too wide as too narrow.", "r²SCAN+U can choose the wrong magnetic order, or give one to a crystal that really has none."], "values": {"gap_slope_with_pressure_meV_per_GPa": -15.3, "gap_slope_with_log_volume_eV": 2.63, "least_direct_gap_slope_with_log_volume_eV": 2.61, "log_moment_slope_with_log_volume": 0.18, "hydrostatic_bulk_modulus_GPa": 172}, "structure": {"cell": {"a": 5.151, "b": 5.219, "c": 5.519, "alpha": 117.47, "beta": 90.75, "gamma": 118.95}, "sites": [["Fe", "1a", 0, 0, 0], ["Sc", "1a", 0.2142, 0.4402, 0.6384], ["Sc", "1a", 0.7118, 0.4327, 0.1421], ["V", "1a", 0.5079, 0.0196, 0.5244], ["O", "1a", 0.1335, 0.5621, 0.3364], ["O", "1a", 0.3147, 0.2073, 0.8055], ["O", "1a", 0.3926, 0.1908, 0.3199], ["O", "1a", 0.6101, 0.9263, 0.8227], ["O", "1a", 0.7644, 0.9229, 0.3389], ["O", "1a", 0.8876, 0.4989, 0.8116]], "relaxed_in": "r²SCAN+U (U = 2.5 eV on Fe and 1 eV on V)", "starting_structure": "a calculated one from the Alexandria database"}, "ground_state": {"method": "r²SCAN+U", "program": "dft", "energy_above_hull_meV_per_atom": 49, "band_gap_eV": 1.1, "magnetic_order": "antiferromagnetic"}, "notes_on_the_results": {"notes": ["With 2% less and more volume (steps of 0.02 in ln V), and the shape and atoms relaxed, in the same magnetic order, the pressure changes by +3.61 and −3.27 GPa, which is a bulk modulus of 172 GPa. Each 1% of volume changes a by 0.22%, b by 0.27% and c by 0.41%, and the angles too.", "The r²SCAN+U gap changes by −50 meV when squeezed and by +55 meV when stretched, so dE/d ln V is 2.63 eV and dE/dP is −15.3 meV per GPa.", "The gap stays direct, so the least direct gap has nearly the same slope.", "The integral of the spin density's size, which is 0.50 μB per atom, changes by −0.35% when squeezed and by +0.37% when stretched, so d ln m/d ln V is 0.18."]}, "run_times": {"this_property": ["r²SCAN+U relaxation in a fixed cell, 9 runs (20 atoms, 192 k-points, spin-polarised): from 58 s (2 steps) to 4.0 min (6 steps) on 16 vCPUs, summing to 22 min.", "r²SCAN+U single point with band energies, 3 runs (20 atoms, 192 k-points, bands at 97 k-points, spin-polarised): 41 to 79 s each on 16 vCPUs, summing to 2.9 min.", "Together these used 6.5 vCPU-hours."]}}